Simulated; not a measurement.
{"formula": "Ag2CuP4O12", "space_group": "C2/c", "property": "relaxed structure and formation energy", "method": {"name": "r²SCAN", "program": "dft", "known_error": "On oxides and halides in our tests, it missed measured formation enthalpies by 0.07 eV per atom and volumes by 1% on average. Its competing phases and elements may have used any of our builds. Put on one zero, their energies agreed within 0.13 meV per atom in nine of ten, but about one magnetic run in fifty ended in another state."}, "notes": ["The hull is built from a list of measured and predicted phases of these elements, in the same method. Most of those were relaxed by a learned potential and then loosely by DFT, which in a few left the potential's cell as it was.", "In our tests the cohesive energies of 22 transition metals missed by 0.4 eV per atom on average, and a compound carries its elements' errors in proportion.", "A label such as P1 counts that element's sites, in the structure's order.", "The formation energy is relative to fcc Ag, fcc Cu, black P (measured enthalpies usually start from red P or else from white P, which lies higher) and O₂ molecules.", "Our list of phases has no other structure of this formula, so none was compared.", "The relaxed crystal is itself among the listed phases, one from the Materials Project.", "r²SCAN binds monovalent Cu in oxides too weakly against divalent Cu and the metal, by about 0.1 eV for each Cu atom in our test against measurement. So it makes Cu₂O unstable against CuO and Cu, though the real one is stable.", "r²SCAN can choose the wrong magnetic order, or give one to a crystal that really has none."], "caution": "Some of these results are doubtful; see the notes after them.", "structure": {"cell": {"a": 9.554, "b": 13.109, "c": 7.804, "beta": 95.32}, "sites": [["Ag", "8f", 0.1652, 0.1564, 0.1791], ["Cu", "4e", 0, 0.6389, 0.25], ["P", "8f", 0.1061, 0.1479, 0.6261], ["P", "8f", 0.1331, 0.4251, 0.1703], ["O", "4e", 0, 0.3757, 0.25], ["O", "4e", 0, 0.9025, 0.25], ["O", "8f", 0.0586, 0.1234, 0.4444], ["O", "8f", 0.1117, 0.4626, 0.6446], ["O", "8f", 0.1298, 0.2579, 0.677], ["O", "8f", 0.165, 0.36, 0.0232], ["O", "8f", 0.2465, 0.0855, 0.673]], "relaxed_in": "r²SCAN", "before_relaxation": {"source": "a calculated one from the Materials Project", "space_group": "C2/c", "cell": {"a": 9.61, "b": 13.574, "c": 7.966, "beta": 95.55}, "sites": [["Ag", "8f", 0.1698, 0.1445, 0.1898], ["Cu", "4e", 0, 0.6364, 0.25], ["P", "8f", 0.1052, 0.1553, 0.628], ["P", "8f", 0.1362, 0.4258, 0.1761], ["O", "4e", 0, 0.379, 0.25], ["O", "4e", 0, 0.8956, 0.25], ["O", "8f", 0.0535, 0.1352, 0.4481], ["O", "8f", 0.1202, 0.4635, 0.659], ["O", "8f", 0.132, 0.2613, 0.6834], ["O", "8f", 0.168, 0.3666, 0.0268], ["O", "8f", 0.2447, 0.0915, 0.667]]}}, "values": {"formation_energy_eV_per_atom": -1.833, "energy_above_hull_meV_per_atom": 0, "cohesive_energy_eV_per_atom": 4.85, "band_gap_eV": 1.13, "gap_is_direct": false, "least_direct_gap_eV": 1.14, "density_g_per_cm3": 4.06, "volume_Å3_per_atom": 12.81, "magnetic_order": "ferromagnetic", "kind_of_order_is_decided_in_this_method": false, "net_moment_μB_per_formula_unit": 1.0, "dimensions_of_bonding": 3, "is_polar": false, "nearest_neighbours_Å": {"P–O": 1.48, "Cu–O": 1.94, "Ag–O": 2.3}, "neighbours": {"Ag": "6 O (4 at 2.30 to 2.44 and 2 at 2.89 to 2.93 Å) [2 more O at 3.27 to 3.35 Å]", "Cu": "6 O (2 at 1.94, 2 at 1.96 and 2 at 2.53 Å)", "P1 and P2": "4 O at 1.48 to 1.61 Å", "O1, O2 and O7": "2 P at 1.58 to 1.61 Å (131 to 139° apart)", "O3": "1 P at 1.48 Å and 2 Ag at 2.30 and 2.43 Å", "O4": "1 P at 1.50 Å, 1 Cu at 1.94 Å (P–O–Cu 134°) and 1 Ag at 2.89 Å", "O5": "1 P at 1.51 Å, 1 Cu at 1.96 Å (P–O–Cu 131°) and 1 Ag at 2.44 Å", "O6": "1 P at 1.48 Å, 2 Ag at 2.38 and 2.93 Å and 1 Cu at 2.53 Å"}, "shortest_distances_of_other_pairs_Å": {"Ag–Cu": 3.2, "Ag–Ag": 3.44}, "lowest_mixture_of_other_formulas": [{"formula": "AgPO3", "space_group": "P2_1/c", "share_of_atoms": 0.526, "formation_energy_eV_per_atom": -1.708, "structure_is_from": "the Materials Project"}, {"formula": "CuP2O6", "space_group": "C2/c", "share_of_atoms": 0.474, "formation_energy_eV_per_atom": -1.973, "structure_is_from": "the Materials Project"}], "energy_above_that_mixture_meV_per_atom": 0}, "notes_on_the_results": {"notes": ["DFT reaches this structure both by itself and after a learned potential has taken the relaxation's first steps. No distortion of lower symmetry was looked for, except any that an order of spins or orbitals brings, so the crystal may be unstable against one.", "The lowest orders that were compared lie within 1 meV per magnetic atom of each other, so in this method the crystal would order only below about 10 K, if at all, unless other pairs of spins couple more strongly.", "Through its 6 O, Ag shares a face with 1 Cu, edges with 2 Ag, and corners with 1 Cu and 6 P. Through its 6 O, Cu shares faces with 2 Ag, and corners with 2 Ag and 6 P. Through its 4 O, P1 shares corners with 3 Ag, 1 Cu and 2 P (P–O–P 131 to 139°). Through its 4 O, P2 shares corners with 3 Ag, 2 Cu and 2 P (P–O–P 132 to 139°).", "The magnetic order is undecided, since the lowest states are too close to rank with confidence.", "The band gap runs from the top of the valence bands at a point near k = (0.12, 0.03, −0.39) in the majority spin to the bottom of the conduction bands at Γ in the other. The least direct gap within one spin lies at a point near k = (0.12, 0.03, −0.39). Here k is in the reciprocal axes of the conventional cell.", "Without a U, the gap in r²SCAN of a compound with moments on an open d shell can be several times too narrow."]}, "run_times": {"relaxation_and_ground_state": ["The learned potential PET-MAD, first guess at the structure, which DFT may not use (38 atoms): 15 s on 4 vCPUs (Intel Xeon).", "r²SCAN single point, 4 runs (38 atoms): from 18 s (3×3×3 k-mesh, light settings) to 1.9 min (80 k-points, spin-polarised) on 4 vCPUs, summing to 3.6 min.", "r²SCAN single point, 13 runs (spin-polarised, light settings): from 9 s (38 atoms, 24 k-points) to 30 s (76 atoms, 12 k-points) on 16 vCPUs (AMD EPYC), summing to 4.5 min.", "r²SCAN single point (38 atoms, 80 k-points, spin-polarised): 4 s on one H100 GPU.", "r²SCAN relaxation, 2 runs (38 atoms, spin-polarised): 29 s (3×3×3 k-mesh, 7 steps) and 45 s (36 k-points, 8 steps) on 16 vCPUs (AMD EPYC).", "r²SCAN single point with band energies, 3 runs (38 atoms, 80 k-points, spin-polarised): from 33 s (bands at 15 k-points) to 54 s (bands at 45 k-points) on 16 vCPUs (AMD EPYC), summing to 2.1 min.", "Together these used 2.4 vCPU-hours and 4 s of an H100."]}}